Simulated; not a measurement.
{"formula": "Tl4Y3UTe8", "space_group": "R-3m", "property": "effective masses", "method": {"name": "r²SCAN+rVV10 without spin–orbit coupling or phonons, as the bare bands' conductivity masses, averaged over each edge's carriers at 300 K", "program": "The DFT code and BoltzTraP2 26.3.1", "known_error": "We have no test on magnets or on bands as narrow as its holes', whose masses depend strongly on the functional, and whose real carriers often hop as small polarons."}, "notes": ["A carrier's mass is the harmonic mean over directions.", "The distance to the next band is the least at one k-point, among the states within 0.1 eV of the edge.", "The moments are held in their order, which a real crystal may have lost at 300 K. Another order, even of nearly the same energy, can halve or double a heavy mass.", "Values are capped at 50 mₑ. A heavier mass is only rough, and the interpolation's noise can make it far too light.", "The calculated cell is nearly 8 copies of a smaller one. That folds the bands, so the next band can be the same one, brought from another wavevector.", "In reality an actinide's 5f bands are much changed by spin–orbit coupling and by correlation, which are left out, so the figures for any edge that is made of them are only a rough guide.", "The remaining notes are on the crystal's structure and ground state.", "A partly filled 5f shell has several states in r²SCAN, and a calculation can end in one that is up to 0.1 eV per atom above the lowest, with another gap and another ranking of the magnetic orders.", "The ground state's moments on uranium are the spins alone, without the orbital moments that spin–orbit coupling brings. The real moments on uranium, and their order, may be quite different, or they may vanish.", "With moments on an open 5f shell, the gap in r²SCAN+rVV10 was typically one to two thirds of HSE06's in our tests, both without spin–orbit coupling, which may narrow them.", "With spin–orbit coupling a gap in r²SCAN+rVV10 is usually too narrow, so it needn't be nearer the real one than the gap without.", "r²SCAN+rVV10 can choose the wrong magnetic order, or give one to a crystal that really has none."], "caution": "Some of these results are doubtful; see the notes after them.", "structure": {"cell": {"a": 8.883, "c": 24.3}, "sites": [["Tl", "3a", 0, 0, 0], ["Tl", "9e", 0.5, 0, 0], ["Y", "9d", 0.5, 0, 0.5], ["U", "3b", 0, 0, 0.5], ["Te", "6c", 0, 0, 0.2383], ["Te", "18h", 0.1636, 0.8364, 0.0939]], "relaxed_in": "r²SCAN+rVV10", "starting_structure": "a calculated one from the Alexandria database"}, "values": {"electron_mass_mₑ": 0.84, "electron_masses_by_direction_mₑ": {"in the ab plane": 0.56, "along c": "over 50"}, "electron_density_of_states_mass_mₑ": 2.2, "effective_density_of_conduction_states_at_300_K_per_cm3": 8.1e+19, "distance_to_the_next_conduction_band_of_its_spin_eV": 0.0, "hole_mass_mₑ": 16, "hole_masses_by_direction_mₑ": {"in the ab plane": 10, "along c": "over 50"}, "hole_density_of_states_mass_mₑ": 11, "effective_density_of_valence_states_at_300_K_per_cm3": 8.8e+20, "distance_to_the_next_valence_band_of_its_spin_eV": 0.0}, "ground_state": {"method": "r²SCAN+rVV10", "program": "dft", "energy_above_hull_meV_per_atom": 3, "magnetic_order": "antiferromagnetic"}, "notes_on_the_results": {"notes": ["Electrons: 0.56 mₑ in the ab plane and 53 along c, with a harmonic mean of 0.84. Their density-of-states mass, with all bands and valleys, is 2.19 mₑ. Two bands of one spin meet at the edge, to within 5 meV.", "Holes: 10.4 mₑ in the ab plane and 1800 along c, with a harmonic mean of 15.6. Their density-of-states mass, with all bands and valleys, is 10.7 mₑ. At the edge's own wavevector, the next band of its spin lies 0.01 eV lower. Among the states within 0.1 eV of the edge, that vertical distance falls to zero.", "The gap of these bands, 0.62 eV, is well under HSE06's, 1.09, so their edges may be other states than the real ones, or have other shapes.", "The remaining notes are on the crystal's structure and ground state.", "The ground state's band edges weren't searched for again with spin–orbit coupling, so its gap with that may be too wide."]}, "run_times": {"this_property": ["r²SCAN+rVV10 single point with band energies, 7 runs (32 atoms, 49 k-points, spin-polarised): from 11 min (bands at 56 k-points) to 42 min (bands at 320 k-points) on 16 vCPUs, summing to 2.7 h.", "BoltzTraP2, band interpolation and Boltzmann transport (32 atoms, 20 bands, 466 irreducible k-points): 6 s on 4 vCPUs (AMD EPYC).", "Together these used 43 vCPU-hours."]}}